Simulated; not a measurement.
{"formula": "Mn4NiZnN2", "space_group": "P-6m2", "property": "relaxed structure and formation energy", "method": {"name": "r²SCAN", "program": "dft", "known_error": "On magnetic metals in our tests, it missed measured formation enthalpies by 0.08 eV per atom and volumes by 2% on average. Its competing phases and elements may have used any of our builds. Put on one zero, their energies agreed within 0.13 meV per atom in nine of ten, but about one magnetic run in fifty ended in another state."}, "notes": ["A learned potential took the relaxation's first steps, and DFT finished it. No distortion of lower symmetry was looked for, except any that an order of spins or orbitals brings, so the crystal may be unstable against one.", "The hull is built from a list of measured and predicted phases of these elements, in the same method. Most of those were relaxed by a learned potential and then loosely by DFT, which in a few left the potential's cell as it was.", "In our tests the cohesive energies of 22 transition metals missed by 0.4 eV per atom on average, and a compound carries its elements' errors in proportion.", "The states at the Fermi level are averaged over about 0.1 eV.", "A label such as Mn1 counts that element's sites, in the structure's order.", "Our list of phases has no other structure of this formula, so none was compared.", "r²SCAN can give a metal moments that are too large, or that the real one lacks, and can choose the wrong order.", "r²SCAN's large moments on Mn made several metals' volumes over 5% too large in our tests."], "values": {"formation_energy_eV_per_atom": -0.353, "energy_above_hull_meV_per_atom": 101, "cohesive_energy_eV_per_atom": 3.93, "band_gap_eV": 0.0, "states_at_fermi_level_per_eV_per_atom": 0.4, "unenhanced_sommerfeld_coefficient_mJ_per_K2_per_mol_of_atoms": 0.94, "density_g_per_cm3": 6.78, "volume_Å3_per_atom": 11.38, "magnetic_order": "antiferromagnetic", "kind_of_order_is_decided_in_this_method": true, "net_moment_μB_per_formula_unit": 0.0, "dimensions_of_bonding": 3, "is_polar": false, "nearest_neighbours_Å": {"Mn–N": 2.0, "Mn–Ni": 2.53, "Mn–Zn": 2.71}, "neighbours": {"Mn1": "3 N at 2.00 Å, 3 Zn at 2.71 Å and 9 Mn (6 at 2.86 and 3 at 2.89 Å)", "Mn2": "3 N at 2.06 Å, 3 Ni at 2.53 Å and 9 Mn (6 at 2.86 and 3 at 2.89 Å)", "Ni": "6 Mn at 2.53 Å and 6 Ni at 2.86 Å [anticuboctahedron]", "Zn": "6 Mn at 2.71 Å and 6 Zn at 2.86 Å [anticuboctahedron]", "N": "6 Mn (3 at 2.00 and 3 at 2.06 Å) [NMn₆ octahedron]"}, "lowest_mixture_of_other_formulas": [{"formula": "Mn3N2", "space_group": "I4/mmm", "share_of_atoms": 0.573, "formation_energy_eV_per_atom": -0.585, "structure_is_from": "the Materials Project"}, {"formula": "MnNi", "space_group": "Pm-3m", "share_of_atoms": 0.187, "formation_energy_eV_per_atom": -0.292, "structure_is_from": "the Materials Project"}, {"formula": "Ni16Zn53", "space_group": "Cmce", "share_of_atoms": 0.136, "formation_energy_eV_per_atom": -0.201, "structure_is_from": "the Materials Project"}, {"formula": "Mn3ZnN", "space_group": "Pm-3m", "share_of_atoms": 0.105, "formation_energy_eV_per_atom": -0.362, "structure_is_from": "the Materials Project"}], "energy_above_that_mixture_meV_per_atom": 101}, "structure": {"cell": {"a": 2.857, "c": 12.874}, "sites": [["Mn", "2g", 0, 0, 0.333], ["Mn", "2h", "1/3", "2/3", 0.1486], ["Ni", "1a", 0, 0, 0], ["Zn", "1d", "1/3", "2/3", 0.5], ["N", "2i", "2/3", "1/3", 0.2447]], "relaxed_in": "r²SCAN", "before_relaxation": {"source": "a calculated one from the Open Quantum Materials Database", "space_group": "P-6m2", "cell": {"a": 2.792, "c": 12.596}, "sites": [["Mn", "2g", 0, 0, 0.3323], ["Mn", "2h", "1/3", "2/3", 0.1559], ["Ni", "1a", 0, 0, 0], ["Zn", "1d", "1/3", "2/3", 0.5], ["N", "2i", "2/3", "1/3", 0.2471]]}}, "notes_on_the_results": {"notes": ["Through its 3 N, each Mn shares edges with 3 Mn, and corners with 9 Mn (Mn–N–Mn 88 to 178°). That count leaves out Ni and Zn.", "The formation energy is relative to antiferromagnetic δ-Mn (lower in r²SCAN than its usual form), ferromagnetic fcc Ni, hcp Zn and N₂ molecules.", "In its magnetic order, a distortion strains the crystal by up to 1.0% and shifts atoms by up to 0.06 Å, which is averaged out in the structure that is given. Before that averaging, Mn2 has 3 N (1 at 2.01 and 2 at 2.09 Å); Mn1 has 3 N (1 at 1.97 and 2 at 2.02 Å)."]}, "run_times": {"relaxation_and_ground_state": ["The learned potential PET-OMat, first guess at the structure, which DFT may not use (8 atoms): 13 s on 4 vCPUs (AMD EPYC).", "r²SCAN single point, 22 runs (8 atoms): from 11 s (588 k-points, light settings) to 72 s (1,296 k-points, spin-polarised) on 4 vCPUs (Intel Xeon), summing to 11 min.", "r²SCAN single point, 20 runs (16 atoms, spin-polarised): from 7 s (392 k-points, light settings) to 63 s (648 k-points) on 16 vCPUs, summing to 7.0 min.", "r²SCAN relaxation, 7 runs (spin-polarised): from 20 s (8 atoms, 507 k-points, 7 steps) to 96 s (16 atoms, 224 k-points, 8 steps) on 16 vCPUs (Intel Xeon), summing to 6.1 min.", "r²SCAN single point with band energies (16 atoms, 648 k-points, bands at 222 k-points, spin-polarised): 1.8 min on 16 vCPUs (Intel Xeon).", "Together these used 4.7 vCPU-hours."]}}